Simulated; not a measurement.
{"formula": "Li4Ba", "space_group": "P6_3/mmc", "property": "surface energy and work function", "of": {"face": "(0 0 0 1)", "terminations": ["Li3Ba3, with Li at 1.48 Å beneath it as cut", "Li, with 3 Li at 0.17 Å beneath it as cut"]}, "method": {"name": "r²SCAN on a slab", "program": "dft", "known_error": "In our r²SCAN tests, work functions were 0.2 eV too low on average and up to 0.7 (37 faces of 16 crystals), and five elements' mean surface energies within 21% of measurement; compounds' are untested."}, "notes": ["The surface stress is rough: in our test on one face of a metal, it went from 0.8 to 1.9 N/m with the mesh and the thickness.", "The cut breaks 17.5 Li–Ba (3.84 to 4.11 Å), 15.6 Li–Li (2.93 to 3.30 Å) and 2.9 Ba–Ba (4.62 Å) bonds per nm², for the two new faces together.", "The slab's two sides differ, so its energy and stress are their means, and any pair of numbers is in the order of the terminations.", "The slab is bare and stoichiometric. A learned potential (PET-OMat) chose its cut and starting positions, from which r²SCAN relaxed it, with its middle held. A reconstruction may have been missed, and no other thickness was tried."], "values": {"mean_surface_energy_J_per_m2": 0.44, "work_function_eV": [2.56, 2.97], "mean_tensile_surface_stress_averaged_over_directions_N_per_m": 0.1, "outer_atoms_move_out_from_slab_middle_A": [{"Li": 0.07, "Ba": -0.14}, {"Li": -0.19}]}, "structure": {"cell": {"a": 10.892, "c": 8.993}, "sites": [["Li", "2a", 0, 0, 0], ["Li", "4f", "1/3", "2/3", 0.0858], ["Li", "6h", 0.9008, 0.8016, 0.25], ["Li", "12k", 0.163, 0.326, 0.0664], ["Ba", "6h", 0.5277, 0.0554, 0.25]], "relaxed_in": "r²SCAN", "starting_structure": "a measured one from the Crystallography Open Database", "slab": {"atoms": 60, "thickness_A": 18.0, "surface_cell": {"a": 10.89, "b": 10.89, "gamma": 120.0}}}, "ground_state": {"method": "r²SCAN", "program": "dft", "energy_above_hull_meV_per_atom": 0, "magnetic_order": "none"}, "notes_on_the_results": {"notes": ["Another cut of this face gives 0.46 J/m², as the mean of its two sides."]}, "run_times": {"this_property": ["The learned potential PET-OMat, first guess at the structure, which DFT may not use (30 atoms): 16 s on 4 vCPUs (AMD EPYC).", "The learned potential PET-OMat, screening and relaxations of candidate slabs, 4 runs: from 30 s (at most 112 atoms, 1 face) to 3.6 min (at most 200 atoms, 4 faces) on 16 vCPUs, summing to 7.8 min.", "r²SCAN relaxation in a fixed cell, 7 runs (60 atoms, cell with vacuum): from 31 s (16 k-points, 5 steps) to 64 s (16 k-points, 4 steps) on 16 vCPUs, summing to 5.8 min.", "r²SCAN single point, 10 runs: from 14 s (30 atoms, 200 k-points) to 52 s (60 atoms, 25 k-points, cell with vacuum) on 16 vCPUs, summing to 6.1 min.", "Together these used 5.3 vCPU-hours.", "These runs were for 7 cuts of its faces together."]}}